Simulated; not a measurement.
{"formula": "Rb(H2SeO3)(HSeO3)", "space_group": "P2_12_12_1", "property": "relaxed structure and ground state", "method": {"name": "PBEsol", "program": "dft", "in_general": "The crystal is relaxed with density functional theory in a plane-wave PAW code, using PBEsol, a GGA functional, with spin. DFT starts from a learned potential's guess (PET-MAD or PET-OMat) where that lies near the starting structure, and from the starting structure too where the guess goes far. A few collinear magnetic orders are tried wherever a moment survives, and the relaxation keeps the starting symmetry unless such an order lowers it. All this is at 0 K, for perfectly ordered crystals, without zero-point energy, spin–orbit coupling, a Hubbard U or long-range dispersion forces."}, "structure": {"cell": {"a": 5.918, "b": 6.255, "c": 17.774}, "sites": [["Rb", "4a", 0.023, 0.0144, 0.3348], ["H", "4a", 0.0347, 0.2635, 0.7192], ["H", "4a", 0.1382, 0.0317, 0.1363], ["H", "4a", 0.2339, 0.7192, 0.5143], ["Se", "4a", 0.0102, 0.9186, 0.9946], ["Se", "4a", 0.0317, 0.4569, 0.855], ["O", "4a", 0.0371, 0.4427, 0.4112], ["O", "4a", 0.0492, 0.7303, 0.8314], ["O", "4a", 0.1691, 0.3308, 0.786], ["O", "4a", 0.2133, 0.5728, 0.5432], ["O", "4a", 0.2471, 0.9099, 0.6774], ["O", "4a", 0.2407, 0.0706, 0.9786]], "relaxed_in": "PBEsol", "starting_structure": "a measured one from the Crystallography Open Database", "before_relaxation": {"space_group": "P2_12_12_1", "cell": {"a": 5.899, "b": 6.243, "c": 17.909}, "sites": [["Rb", "4a", 0.0121, 0.0163, 0.3322], ["H", "4a", 0.0215, 0.252, 0.7205], ["H", "4a", 0.1486, 0.0346, 0.1354], ["H", "4a", 0.232, 0.7093, 0.5114], ["Se", "4a", 0.0191, 0.9187, 0.9914], ["Se", "4a", 0.0337, 0.4536, 0.855], ["O", "4a", 0.027, 0.4393, 0.4147], ["O", "4a", 0.0588, 0.7203, 0.8285], ["O", "4a", 0.1729, 0.3248, 0.7889], ["O", "4a", 0.2067, 0.5674, 0.5417], ["O", "4a", 0.2417, 0.9059, 0.6752], ["O", "4a", 0.2425, 0.0708, 0.9733]]}}, "values": {"volume_Å3_per_atom": 13.71, "density_g_per_cm3": 3.46, "formation_energy_eV_per_atom": -1.126, "band_gap_eV": 4.15, "least_direct_gap_eV": 4.26, "magnetic_order": "none"}, "measured": ["Measured at an unlisted temperature: a = 5.899 Å, b = 6.243 Å and c = 17.909 Å (Kristallografiya 22, 69, 1977; COD 1530500). The relaxed volume is 0.2% smaller. In the measured cell, the relaxed fractional coordinates put every atom within 0.11 Å of its measured place."], "notes_on_the_results": {"notes": ["Relaxed Rb(H₂SeO₃)(HSeO₃): space group P2_12_12_1, 48 atoms in the primitive cell, 13.71 Å³ per atom, 3.46 g/cm³", "Neighbours: Rb has 8 O at 2.89 to 3.15 Å [2 more O at 3.74 to 3.83 Å]. H1, H2 and H3 have 1 O at 1.05 to 1.06 Å, and face 1 O at 1.45 to 1.49 Å (O–H···O 172 to 176°). Se1 and Se2 have 3 O at 1.67 to 1.77 Å [SeO₃ trigonal pyramid]. O1 and O6 have 1 H at 1.45 to 1.47 Å on another atom, 1 Se at 1.69 to 1.70 Å and 1 Rb at 2.96 to 3.01 Å. O2 and O4 have 1 H at 1.05 to 1.06 Å, 1 Se at 1.76 to 1.77 Å and 1 Rb at 2.89 to 2.99 Å. O3 has 1 H at 1.49 Å on another atom, 1 Se at 1.67 Å and 2 Rb at 2.95 and 3.15 Å. O5 has 1 H at 1.06 Å, 1 Se at 1.77 Å and 2 Rb at 3.12 and 3.15 Å.", "Formation energy: −1.126 eV per atom, from bcc Rb (space group Im-3m), H₂ molecules, trigonal Se (space group P3_121) and O₂ molecules.", "Magnetism: no moments survive from a start with parallel spins.", "Band gap (PBEsol): 4.15 eV, indirect, from the zone-boundary point k = (0, 0.5, 0.5) to Γ. The least direct gap is 4.26 eV, at Γ. Here k is in the reciprocal axes of the conventional cell."]}, "run_times": {"this_calculation": ["The learned potential PET-MAD, first guess at the structure, which DFT may not use (48 atoms): 28 s on 4 vCPUs (AMD EPYC).", "PBEsol single point (48 atoms, 18 k-points, spin-polarised): 48 s on 4 vCPUs (AMD EPYC).", "PBEsol single point (48 atoms, 72 k-points): 30 s on 16 vCPUs (AMD EPYC).", "PBEsol relaxation (48 atoms, 18 k-points, 12 steps): 40 s on 16 vCPUs (Intel Xeon).", "PBEsol single point with band energies, 2 runs (48 atoms, 18 k-points): 17 s (bands at 16 k-points) and 80 s (bands at 49 k-points) on 16 vCPUs.", "PBEsol single point with band energies (48 atoms, 18 k-points, bands at 7 k-points): 27 s on 4 vCPUs (AMD EPYC).", "Together these used 51 vCPU-minutes."]}}